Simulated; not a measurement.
{"title": "CH₃* + H* → CH₄(g), at two bonded surface atoms (In–CH₃ and N–H) on InN(10-10)", "sort": "recombinative desorption", "process": "epitaxy on InN from the vapour, or its doping, pretreatment or contamination", "equation": "CH₃* + H* → CH₄(g)", "surface": "InN(10-10): the unreconstructed m-plane. It is clean but for the reacting site. The site is two bonded surface atoms (In and N), of which the first bears CH₃ and the second H. In the equation, * marks a group on the surface.", "series": [{"series": "recombinative desorption, as the crystal changes (reaction: CH₃* + H* → CH₄(g); face: (10-10); cover of the other sites: none; site: two bonded surface atoms)", "what_changes": "the crystal", "here": "InN, at two bonded surface atoms (In–CH₃ and N–H)"}, {"series": "recombinative desorption, as the reaction changes (crystal: InN; face: (10-10); cover of the other sites: none; site: two bonded surface atoms)", "what_changes": "the reaction", "here": "CH₃* + H* → CH₄(g), at two bonded surface atoms (In–CH₃ and N–H)"}, {"series": "recombinative desorption, as the face changes (reaction: CH₃* + H* → CH₄(g); crystal: InN; cover of the other sites: none; at two bonded surface atoms (In–CH₃ and N–H))", "what_changes": "the face", "here": "(10-10)"}, {"series": "recombinative desorption, as the site changes (reaction: CH₃* + H* → CH₄(g); crystal: InN; face: (10-10); cover of the other sites: none)", "what_changes": "the site", "here": "at two bonded surface atoms (In–CH₃ and N–H)"}], "method": {"slab": "The slab has 6 atomic layers, and was built at the bulk's r²SCAN+rVV10 lattice constants. Its lowest two layers are held, as is the underside's ending of H. The top's reconstruction and cover were chosen, and weren't tested against others. For this record DFT relaxed all but the 48 held atoms of the slab's 117 (In₄₈CH₂₀N₄₈), in a periodic cell of 14.15 by 11.41 Å at 90° (1.61 nm²) that is 25 Å high.", "dft": "Plane-wave PAW DFT in our DFT code, with a cutoff of 510 eV (around which the plane waves fade out), a 2×2 mesh of k-points shifted from Γ by 0.5 and 0.5 of a step, Gaussian smearing of 0.02 eV and a dipole correction. Each gas is one molecule in a box, at the same cutoff. Structures were converged on r²SCAN+rVV10's own forces, to 0.03 eV/Å unless a doubt says otherwise, by our optimiser, in which a learned potential only chooses the next point. Each energy is then a single point with a search for lower electronic states, magnetic ones included. The values in HSE06-D3(BJ), rev-vdW-DF2 and RPBE are such single points on r²SCAN+rVV10's structures, and not those methods' own minima or saddles. RPBE has no dispersion term, so can put a state that dispersion binds, as it does a large adsorbed molecule, far too high. The values on a finer k-mesh are single points on the same structures. VASP 6.6.1 repeated r²SCAN+rVV10's single points, with its own PAW datasets and a cutoff of 600 eV.", "search": "Paths were searched with the potential PET-MAD (PET-MAD-S 1.6, learned from r²SCAN without spin), with D3(BJ) added. From 1 choice of reacting atoms it relaxed 96 poses with the bonds half made, tried to climb from 2 of them to saddles, and drove the bonds from 10 other starts, and found 12 paths, repeats included. One of the lowest paths was then tried in DFT. Each saddle has a negative curvature in DFT, and was followed down on both sides. A lower path, or another reaction altogether, may exist.", "zero_point_terms": "They are harmonic, from the vibrations of 11 atoms at and around the reacting bonds, with all the others held. Each is for r²SCAN+rVV10's own states, and needn't suit a method whose value is between others.", "warnings": "The optimiser's points go through the program's interface for dynamics, which can warn of a trajectory's energy whenever the search jumps to an unrelated structure. A real change of electronic state at a given structure shows against its single point, and is then listed as a doubt."}, "known_errors": ["This sort of step missed our check against measurements. Against 6 measured barriers to the desorption of H₂ from Si, Ge and diamond, and of HCl and HBr from Ge, with zero-point terms added and the lowest of our mechanisms for each, r²SCAN+rVV10 was off by 0.33 eV on average (15% of their mean size), and too high in 4. On the same structures the error was 0.34 eV (15%) in HSE06-D3(BJ), 0.43 eV (19%) in rev-vdW-DF2, 0.49 eV (21%) in RPBE. Of 8 differences over 0.3 eV between those cases, r²SCAN+rVV10 had the right sign in 8, and was off by 0.63 eV (39%) on average. Most of the references rest on desorption peaks with an assumed prefactor, and are uncertain by about 15%. The largest misses, on diamond, are each for one mechanism. ", "In 94 random steps of this kind, a second search with two to four times the tries found a path more than 0.1 eV lower, or one with no barrier, in 6, where barriers averaged 1.0 eV. Six slower ones hadn't ended, and neither search can find a mechanism that wasn't among its routes.", "On our structures, mostly of non-metals, VASP's single points repeated 133 of r²SCAN+rVV10's barriers to 0.008 eV on average (1% of their mean size), and 159 reaction energies to 0.012 eV (1%). A finer k-mesh moved such values by under 0.01 eV on average (under 1%), and by 0.17 eV at most.", "Energies are electronic ones, extrapolated to no smearing, with no zero-point, thermal or entropy terms and no spin–orbit coupling. They hold for this slab and coverage, and the slab's size wasn't varied for this case."], "reacting_bonds": {"site_and_mechanism": "the two groups join and leave", "bonds_to_form": ["C114–H113"], "bonds_to_break": ["In2–C114", "N6–H113"]}, "outcome": "One saddle was found on the path.", "values": [{"quantity": "barrier", "definition": "The energy of the saddle less that of the surface before the step.", "eV": {"r²SCAN+rVV10": 2.36, "HSE06-D3(BJ)": 2.44, "rev-vdW-DF2": 2.29, "RPBE": 2.33, "r²SCAN+rVV10 on a finer k-mesh": 2.36, "r²SCAN+rVV10 in VASP": 2.36}, "agreement": "The slab's 3 methods with dispersion span 0.15 eV, or 6% of r²SCAN+rVV10's value.", "zero_point_term_to_add_eV": {"r²SCAN+rVV10": -0.15}}, {"quantity": "reverse barrier", "definition": "The energy of the saddle less that of the path's end.", "eV": {"r²SCAN+rVV10": 1.02, "HSE06-D3(BJ)": 1.0, "rev-vdW-DF2": 1.04, "RPBE": 1.12, "r²SCAN+rVV10 on a finer k-mesh": 1.02, "r²SCAN+rVV10 in VASP": 1.02}, "agreement": "The slab's 3 methods with dispersion span 0.04 eV, or 4% of r²SCAN+rVV10's value.", "zero_point_term_to_add_eV": {"r²SCAN+rVV10": -0.12}}, {"quantity": "reaction energy", "definition": "The energy of the products apart less that of the surface before the step. It's negative where the step releases energy. The surface after is the lowest of 2 relaxed forms.", "eV": {"r²SCAN+rVV10": 1.6, "HSE06-D3(BJ)": 1.72, "rev-vdW-DF2": 1.42, "RPBE": 1.11, "r²SCAN+rVV10 on a finer k-mesh": 1.6, "r²SCAN+rVV10 in VASP": 1.6}, "agreement": "The slab's 3 methods with dispersion agree on the sign, and span 0.30 eV, or 19% of r²SCAN+rVV10's value. RPBE, without dispersion, has the same sign as r²SCAN+rVV10.", "zero_point_term_to_add_eV": {"r²SCAN+rVV10": -0.06}}, {"quantity": "reaction energy before anything leaves", "definition": "The energy of the path's end less that of the surface before the step.", "eV": {"r²SCAN+rVV10": 1.34, "HSE06-D3(BJ)": 1.43, "rev-vdW-DF2": 1.24, "RPBE": 1.21, "r²SCAN+rVV10 on a finer k-mesh": 1.34, "r²SCAN+rVV10 in VASP": 1.34}, "agreement": "The slab's 3 methods with dispersion agree on the sign, and span 0.19 eV, or 14% of r²SCAN+rVV10's value. RPBE, without dispersion, has the same sign as r²SCAN+rVV10.", "zero_point_term_to_add_eV": {"r²SCAN+rVV10": -0.02}}, {"quantity": "desorption energy of what leaves", "definition": "The energy of the products apart less that of the path's end. It includes the surface's relaxation afterwards, and no barrier to it was searched for.", "eV": {"r²SCAN+rVV10": 0.26, "HSE06-D3(BJ)": 0.29, "rev-vdW-DF2": 0.18, "RPBE": -0.1, "r²SCAN+rVV10 on a finer k-mesh": 0.27, "r²SCAN+rVV10 in VASP": 0.27}, "agreement": "The slab's 3 methods with dispersion agree on the sign, and span 0.11 eV, or 42% of r²SCAN+rVV10's value. RPBE, without dispersion, has the opposite sign to r²SCAN+rVV10.", "zero_point_term_to_add_eV": {"r²SCAN+rVV10": -0.03}}], "rate_constants": {"about": "log₁₀ of rates in s⁻¹ over one saddle at one site, by harmonic transition-state theory. Each takes its method's energies, and r²SCAN+rVV10's quantum vibrations of the atoms that the zero-point terms cover, with those under 50 cm⁻¹ raised to that. The spread is that of the methods with dispersion. It isn't the whole error, since tunnelling, other paths, anharmonic motion and the other atoms' entropy are left out. None is given where a barrier is too low for the theory, or from a molecule that the method binds by under 3kT. They haven't been checked against measurements, and aren't rates of growth or etching.", "tables": [{"of": "From the surface before the step over the saddle.", "rates": [{"celsius": 400, "log10_per_second": {"r²SCAN+rVV10": -3.8, "HSE06-D3(BJ)": -4.4, "rev-vdW-DF2": -3.3, "RPBE": -3.6}, "spread_in_decades": 1.1}, {"celsius": 550, "log10_per_second": {"r²SCAN+rVV10": -0.7, "HSE06-D3(BJ)": -1.2, "rev-vdW-DF2": -0.3, "RPBE": -0.6}, "spread_in_decades": 0.9}, {"celsius": 700, "log10_per_second": {"r²SCAN+rVV10": 1.4, "HSE06-D3(BJ)": 1.0, "rev-vdW-DF2": 1.8, "RPBE": 1.5}, "spread_in_decades": 0.8}]}, {"of": "Backwards from the path's end over the saddle. The molecule can desorb instead, so this doesn't rank gases by how readily they react.", "rates": [{"celsius": 400, "log10_per_second": {"r²SCAN+rVV10": 4.8, "HSE06-D3(BJ)": 4.9, "rev-vdW-DF2": null, "RPBE": null}}, {"celsius": 550, "log10_per_second": {"r²SCAN+rVV10": 6.0, "HSE06-D3(BJ)": 6.1, "rev-vdW-DF2": null, "RPBE": null}}, {"celsius": 700, "log10_per_second": {"r²SCAN+rVV10": null, "HSE06-D3(BJ)": 7.0, "rev-vdW-DF2": null, "RPBE": null}}]}]}, "states": {"about": "All of these are r²SCAN+rVV10's, unless a key names another method. An atom's number is its place in the cell, and a bonded neighbour is any atom within about 1.3 times the sum of the covalent radii, which at a saddle can be a mere contact. Energies count from the surface before the step, with any arriving gas far away. An imaginary wavenumber is from DFT's curvature along a direction that the optimiser's model gave, so its size is a lower limit. Stiff vibrations are the harmonic ones above 1300 cm⁻¹, of the atoms around the reacting bonds alone. A slab's gap and edges are those of the whole thin slab at its k-points, surface states and underside included, so they aren't the material's own. Those points omit Γ, so they can overstate even the slab's gap, and serve only to compare states. Where a molecule has no bound empty level, its LUMO is a state of its box. The dipole is the whole cell's, and is positive where its positive end is on top.", "in_order": [{"state": "the surface before the step", "is": "a minimum", "energy_eV": 0.0, "lengths_Å": {"C114–H113": 3.43, "In2–C114": 2.16, "N6–H113": 1.02}, "stiff_vibrations_per_cm": [1446, 1448, 3030, 3121, 3127, 3428], "bonded_neighbours_Å": {"In2": "C114 2.16, N22 2.19, N23 2.19, N6 2.20", "N6": "H113 1.02, In26 2.15, In27 2.15, In2 2.20", "H113": "N6 1.02", "C114": "H116 1.09, H117 1.09, H115 1.09, In2 2.16"}, "bader_charges_e": {"In2": 1.48, "N6": -1.42, "H113": 0.34, "C114": -0.37}, "gap_eV": {"r²SCAN+rVV10": 1.22, "HSE06-D3(BJ)": 1.84}, "band_edges_from_the_vacuum_eV": {"r²SCAN+rVV10": {"highest_filled": -5.35, "lowest_empty": -4.13}, "HSE06-D3(BJ)": {"highest_filled": -5.7, "lowest_empty": -3.86}}, "dipole_e_Å": 0.57}, {"state": "the path's start", "is": "a minimum", "energy_eV": 0.0, "lengths_Å": {"C114–H113": 3.37, "In2–C114": 2.16, "N6–H113": 1.02}}, {"state": "the saddle", "is": "a saddle", "energy_eV": 2.36, "lengths_Å": {"C114–H113": 1.37, "In2–C114": 2.46, "N6–H113": 1.42}, "angles_deg": {"In2–C114–H113": 56, "N6–H113–C114": 164}, "imaginary_wavenumber_per_cm": 1566, "stiff_vibrations_per_cm": [1446, 1490, 1618, 2942, 3059, 3128], "bonded_neighbours_Å": {"In2": "H113 2.04, N23 2.11, N22 2.11, N6 2.13, C114 2.46", "N6": "In26 2.10, In27 2.10, In2 2.13", "H113": "C114 1.37, In2 2.04", "C114": "H116 1.09, H117 1.09, H115 1.10, H113 1.37, In2 2.46"}, "bader_charges_e": {"In2": 1.55, "N6": -1.5, "H113": 0.35, "C114": -0.41}, "gap_eV": {"r²SCAN+rVV10": 1.14, "HSE06-D3(BJ)": 1.77}, "dipole_e_Å": 0.6}, {"state": "the path's end", "is": "a minimum", "energy_eV": 1.34, "lengths_Å": {"C114–H113": 1.1, "In2–C114": 3.03, "N6–H113": 3.08}, "stiff_vibrations_per_cm": [1329, 1360, 1557, 1564, 2959, 3058, 3104, 3150], "bonded_neighbours_Å": {"In2": "N6 2.05, N23 2.12, N22 2.12", "N6": "In2 2.05, In26 2.10, In27 2.10", "H113": "C114 1.10", "C114": "H117 1.09, H116 1.09, H115 1.10, H113 1.10"}, "bader_charges_e": {"In2": 1.47, "N6": -1.46, "H113": -0.03, "C114": -0.05}, "gap_eV": {"r²SCAN+rVV10": 1.19, "HSE06-D3(BJ)": 1.81}, "dipole_e_Å": 0.67}, {"state": "the surface after the step", "is": "a minimum", "bonded_neighbours_Å": {"In2": "N6 2.04, N23 2.12, N22 2.12", "N6": "In2 2.04, In27 2.11, In26 2.11"}, "bader_charges_e": {"In2": 1.42, "N6": -1.45}, "gap_eV": {"r²SCAN+rVV10": 1.18, "HSE06-D3(BJ)": 1.79}, "band_edges_from_the_vacuum_eV": {"r²SCAN+rVV10": {"highest_filled": -5.41, "lowest_empty": -4.24}, "HSE06-D3(BJ)": {"highest_filled": -5.73, "lowest_empty": -3.94}}, "dipole_e_Å": 0.52}, {"state": "the leaving gas", "is": "a molecule of CH₄", "lengths_Å": {"C114–H113": 1.09}, "bonded_neighbours_Å": {"H113": "C114 1.09", "C114": "H116 1.09, H117 1.09, H115 1.09, H113 1.09"}, "bader_charges_e": {"H113": -0.01, "C114": 0.02}, "homo_lumo_gap_eV": {"r²SCAN+rVV10": 9.74, "HSE06-D3(BJ)": 10.18}}]}, "structures": {"about": "Positions in Å of the reacting groups and the atoms that hold them, with the vacuum along +z. The slab is periodic in its plane, so two bonded atoms may be printed a cell apart. The minima and saddles are r²SCAN+rVV10's.", "the path's start": "In2 5.31 2.76 14.99; N6 5.31 4.95 14.75; N22 3.58 2.15 13.80; N23 7.03 2.15 13.79; In26 3.50 5.65 13.82; In27 7.11 5.65 13.82; H113 5.31 5.29 15.71; C114 5.36 2.21 17.08; H115 5.29 1.13 17.15; H116 6.29 2.55 17.52; H117 4.53 2.67 17.62", "the saddle": "In2 5.31 2.85 14.62; N6 5.31 4.98 14.80; N22 3.52 2.11 13.77; N23 7.09 2.11 13.77; In26 3.55 5.67 13.88; In27 7.07 5.67 13.88; H113 5.31 4.31 16.05; C114 5.32 3.36 17.03; H115 5.19 2.26 17.04; H116 6.26 3.55 17.54; H117 4.48 3.74 17.62", "the path's end": "In2 5.31 3.00 14.56; N6 5.31 5.02 14.83; N22 3.54 2.11 13.78; N23 7.07 2.12 13.78; In26 3.54 5.66 13.88; In27 7.07 5.66 13.88; H113 5.53 2.91 17.07; C114 5.53 1.86 17.36; H115 5.39 1.15 16.53; H116 6.49 1.64 17.83; H117 4.72 1.71 18.07"}, "run_times": ["relaxations with the learned potential PET-MAD and D3(BJ) (117 atoms): 24 s on 8 vCPUs (AMD EPYC).", "search for the step's paths with the learned potential PET-MAD and D3(BJ) (117 atoms): 552 s on 16 vCPUs (Intel Xeon).", "r²SCAN+rVV10 relaxation in our DFT code, with the learned potential PET-MAD choosing the steps, 3 runs (112 to 117 atoms): 102 to 261 s each on 16 vCPUs (AMD EPYC, Intel Xeon).", "r²SCAN+rVV10 single point in our DFT code, with a search for lower electronic states, 7 runs (112 to 117 atoms): 158 to 679 s each on 16 vCPUs (AMD EPYC, Intel Xeon).", "r²SCAN+rVV10 search for saddles and their ends in our DFT code, with the learned potential PET-MAD choosing the steps (117 atoms): 819 s on 16 vCPUs (AMD EPYC).", "r²SCAN+rVV10 relaxation of a molecule in our DFT code, with the learned potential PET-MAD choosing the steps (5 atoms): 23 s on 8 vCPUs (Intel Xeon).", "r²SCAN+rVV10 single point of a molecule in our DFT code, with a search for lower electronic states, 2 runs (5 atoms): 18 to 20 s each on 8 vCPUs (AMD EPYC).", "rev-vdW-DF2 single point of a molecule in our DFT code, with a search for lower electronic states (5 atoms): 12 s on 8 vCPUs (AMD EPYC).", "RPBE single point of a molecule in our DFT code, with a search for lower electronic states (5 atoms): 17 s on 8 vCPUs (Intel Xeon).", "HSE06-D3(BJ) single point of a molecule in our DFT code, with a search for lower electronic states (5 atoms): 13 s on 8 vCPUs (AMD EPYC).", "rev-vdW-DF2 single point in our DFT code, with a search for lower electronic states (117 atoms): 353 s on 16 vCPUs (Intel Xeon).", "RPBE single point in our DFT code, with a search for lower electronic states (117 atoms): 161 s on 16 vCPUs (AMD EPYC).", "HSE06-D3(BJ) single point in our DFT code, with a search for lower electronic states (117 atoms): 1,108 s on 16 vCPUs (AMD EPYC).", "r²SCAN+rVV10 single point in our DFT code, with a search for lower electronic states (117 atoms): 679 s on 32 vCPUs (Intel Xeon).", "rev-vdW-DF2 single points on 3 structures in our DFT code, with a search for lower electronic states (117 atoms): 1,152 s on 16 vCPUs (AMD EPYC).", "RPBE single points on 3 structures in our DFT code, with a search for lower electronic states (117 atoms): 470 s on 16 vCPUs (AMD EPYC).", "HSE06-D3(BJ) single points on 3 structures in our DFT code, with a search for lower electronic states (117 atoms): 3,485 s on 16 vCPUs (Intel Xeon 6975P-C).", "r²SCAN+rVV10 single points on 3 structures in our DFT code, with a search for lower electronic states (117 atoms): 802 s on 32 vCPUs (AMD EPYC).", "r²SCAN+rVV10 force constants by finite differences in our DFT code, 4 runs (112 to 117 atoms): 1,056 to 2,008 s each on 16 vCPUs (AMD EPYC, Intel Xeon).", "r²SCAN+rVV10 force constants by finite differences in our DFT code (5 atoms): 56 s on 8 vCPUs (AMD EPYC)."]}